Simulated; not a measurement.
{"formula": "V2AlSb3", "space_group": "P-4m2", "property": "altermagnetism and spin splitting", "method": {"name": "r²SCAN", "program": "The DFT code and BoltzTraP2 26.3.1", "known_error": "Its classing of a given order agreed with a second analysis for all 137 antiferromagnets in our tests, and r²SCAN overstated the largest splitting by 40% in the one metal that we set against photoemission (Yang et al., arXiv:2405.12575)."}, "caution": "The crystal's structure or ground state is in some doubt; see the notes after the results.", "structure": {"cell": {"a": 3.76, "c": 7.957}, "sites": [["V", "2g", 0, 0.5, 0.2541], ["Al", "1a", 0, 0, 0], ["Sb", "1b", 0.5, 0.5, 0], ["Sb", "2g", 0, 0.5, 0.6163]], "relaxed_in": "r²SCAN", "starting_structure": "a calculated one from the Alexandria database"}, "values": {"is_altermagnet": true, "largest_spin_moment_within_a_sphere_μB": 0.48, "wave_type": "d", "mean_splitting_in_the_top_1_eV_of_filled_states_eV": 0.088, "mean_splitting_in_the_bottom_1_eV_of_empty_states_eV": 0.076, "largest_splitting_in_those_filled_states_eV": 0.494, "largest_spin_polarisation_of_a_current_percent": null, "is_clearly_below_other_sorts_of_order": false, "best_other_order_less_best_altermagnet_meV_per_magnetic_atom": 2.5}, "ground_state": {"method": "r²SCAN", "program": "dft", "energy_above_hull_meV_per_atom": 169, "magnetic_order": "antiferromagnetic", "kind_of_order_is_decided_in_this_method": false}, "notes_on_the_results": {"notes": ["In the calculated order, spins are parallel out to 3.76 Å, and opposed in all of the V–V pairs at 4.73 Å and in all at 4.84 Å. The real crystal's pattern can be another.", "It is an altermagnet, of d-wave type. No translation or inversion takes one spin's atoms to the other's, but a fourfold rotoinversion does. So the two spins' bands are split, with a sign that changes across two surfaces through Γ. Of the orders that were searched, the best that isn't an altermagnet lies within 4 meV per V of it, which is too close to rank. An order that alternates from cell to cell is no altermagnet. For each of the 5 distinct ways to double the cell, the one that is most like this order was also run, with no atom moved from this order's own relaxed structure. The lowest of those, which alternates across the (001) planes, lies within 4 meV per V of it, which is too close to rank. Its moments died away in that run. The energy that is given for the best other order counts the lowest of the doubled cells too.", "The splittings leave out spin–orbit coupling, and are between each band and the same band of the other spin at its k-point. A mean splitting is over a mesh of 1,009 k-points that is skewed to keep off the planes where symmetry allows no splitting. The largest splitting found in the top 1 eV of the filled states is 0.49 eV, between −0.70 and −0.21 eV from the Fermi level, at a point near k = (0.5, 0, 0.11). Bands are paired in order of energy, which understates a splitting where they cross. By BoltzTraP2, at 300 K and with one relaxation time for both spins, a current is polarised by 4% at most, which is less than the k-mesh resolves. Here k is in the reciprocal axes of the conventional cell.", "The remaining notes are on the crystal's structure and ground state.", "The magnetic order is undecided, since the lowest states are too close to rank with confidence. Only some starts reach its moments, and DFT often gives such a metal moments that the real one lacks, so this one's may not be real."]}, "run_times": {"this_property": ["r²SCAN single point with band energies (6 atoms, 784 k-points, bands at 504 k-points, spin-polarised): 47 s on 16 vCPUs (Intel Xeon).", "BoltzTraP2, band interpolation and Boltzmann transport for one spin (6 atoms, 6 bands, 1,000 irreducible k-points): 8 s on 16 vCPUs (AMD EPYC).", "r²SCAN single point, 3 runs (spin-polarised): from 57 s (6 atoms, 512 k-points) to 2.3 min (12 atoms, 256 k-points) on 4 vCPUs (Intel Xeon), summing to 4.7 min.", "r²SCAN single point, 8 runs (12 atoms, 256 k-points, spin-polarised): 13 to 42 s each on 16 vCPUs (Intel Xeon), summing to 3.2 min.", "Together these used 85 vCPU-minutes."]}}